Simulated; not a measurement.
{"formula": "Na15Sn4", "space_group": "I-43d", "property": "relaxed structure and formation energy", "method": {"name": "r²SCAN", "program": "dft", "known_error": "On alloys and other crystals with few anions or none in our tests, it missed measured formation enthalpies by 0.05 eV per atom and volumes by 1.5% on average. Its competing phases and elements may have used any of our builds. Put on one zero, their energies agreed within 0.13 meV per atom in nine of ten, but about one magnetic run in fifty ended in another state."}, "notes": ["A learned potential took the relaxation's first steps, and DFT finished it. No distortion of lower symmetry was looked for, except any that an order of spins or orbitals brings, so the crystal may be unstable against one.", "The values with spin–orbit coupling rest on a further run, with no atom moved. All the others leave it out.", "The hull is built from a list of measured and predicted phases of these elements, in the same method. Most of those were relaxed by a learned potential and then loosely by DFT, which in a few left the potential's cell as it was.", "The states at the Fermi level are averaged over about 0.1 eV.", "A label such as Na1 counts that element's sites, in the structure's order.", "The formation energy is relative to bcc Na and grey Sn.", "Our list of phases has no other structure of this formula, so none was compared.", "r²SCAN puts grey tin, the reference for Sn, about 0.1 eV per atom too far below white tin, the metal (against the real difference in Mehl et al., arXiv:2010.07168). So a metal's formation energy can be about 0.1 eV too high for each Sn atom, as our fit to measured intermetallics also finds, with a wide scatter. That changes its energy above the hull only where elemental Sn is a competing phase."], "values": {"formation_energy_eV_per_atom": -0.213, "energy_above_hull_meV_per_atom": 0, "cohesive_energy_eV_per_atom": 1.75, "band_gap_eV": 0.0, "states_at_fermi_level_per_eV_per_atom": 0.57, "unenhanced_sommerfeld_coefficient_mJ_per_K2_per_mol_of_atoms": 1.34, "density_g_per_cm3": 2.44, "volume_Å3_per_atom": 29.35, "magnetic_order": "none", "formation_energy_with_spin_orbit_eV_per_atom": -0.216, "band_gap_with_spin_orbit_eV": 0.0, "states_at_fermi_level_with_spin_orbit_per_eV_per_atom": 0.5, "dimensions_of_bonding": 3, "is_polar": false, "nearest_neighbours_Å": {"Na–Sn": 3.2, "Na–Na": 3.29}, "neighbours": {"Na1": "8 Na at 3.39 Å and 4 Sn at 3.53 Å", "Na2": "3 Sn (1 at 3.20, 1 at 3.33 and 1 at 3.48 Å) and 10 Na at 3.29 to 4.15 Å", "Sn": "12 Na at 3.20 to 3.53 Å [distorted anticuboctahedron]"}, "lowest_mixture_of_other_formulas": [{"formula": "Na4Sn", "space_group": "C2/m", "share_of_atoms": 0.865, "formation_energy_eV_per_atom": -0.179, "structure_is_from": "Alexandria"}, {"formula": "Na13Sn5", "space_group": "P-3m1", "share_of_atoms": 0.135, "formation_energy_eV_per_atom": -0.238, "structure_is_by_analogy": true}], "energy_above_that_mixture_meV_per_atom": -27}, "measured": ["Measured at an unlisted temperature: a = 13.140 Å (Zeitschrift für Naturforschung B 33, 275, 1978; COD 7221167). The relaxed volume is 1.7% smaller. In the measured cell, the relaxed fractional coordinates put every atom within 0.10 Å of its measured place.", "Measured: volume 29.85 Å³/atom (diffraction)."], "structure": {"cell": {"a": 13.066}, "sites": [["Na", "12a", 0.375, 0, 0.25], ["Na", "48e", 0.039, 0.3755, 0.151], ["Sn", "16c", 0.2078, 0.2078, 0.2078]], "relaxed_in": "r²SCAN", "before_relaxation": {"source": "a measured one from the Crystallography Open Database", "space_group": "I-43d", "cell": {"a": 13.14}, "sites": [["Na", "12a", 0.375, 0, 0.25], ["Na", "48e", 0.033, 0.373, 0.1548], ["Sn", "16c", 0.2083, 0.2083, 0.2083]]}}, "notes_on_the_results": {"notes": ["The relaxed crystal is itself among the listed phases, one from the Materials Project, and the Materials Project or the COD lists a sample in its space group.", "Weak moments appear on a coarse mesh of k-points, but not on the finest."]}, "run_times": {"relaxation_and_ground_state": ["The learned potential PET-MAD, first guess at the structure, which DFT may not use (38 atoms): 14 s on 4 vCPUs (AMD EPYC).", "r²SCAN single point, 2 runs (38 atoms): 37 s (32 k-points, light settings) and 42 s (2×2×2 k-mesh, spin-polarised) on 4 vCPUs (AMD EPYC).", "r²SCAN single point, 8 runs (spin-polarised): from 26 s (38 atoms, 32 k-points, light settings) to 2.2 min (38 atoms, 5×5×5 k-mesh) on 16 vCPUs (AMD EPYC), summing to 7.1 min.", "r²SCAN relaxation (38 atoms, 32 k-points, spin-polarised, 4 steps): 1.9 min on 16 vCPUs (AMD EPYC).", "r²SCAN single point with band energies, 2 runs (38 atoms, 4×4×4 k-mesh, bands at 19 k-points): 23 to 39 s each on 16 vCPUs (AMD EPYC).", "r²SCAN single point with density of states (38 atoms, 3×3×3 k-mesh, 6×6×6 k-mesh for the density of states): 20 s on 16 vCPUs (AMD EPYC).", "r²SCAN+SOC single point with density of states (38 atoms, 3×3×3 k-mesh, 6×6×6 k-mesh for the density of states): 68 s on 16 vCPUs (AMD EPYC).", "Together these used 3.2 vCPU-hours."]}}